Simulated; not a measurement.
{"formula": "Th2Se5", "space_group": "Pbcn", "property": "relaxed structure and ground state", "method": {"name": "r²SCAN+rVV10", "program": "dft", "spin_orbit_shift_from": {"band gap": "r²SCAN+rVV10+SOC", "formation energy": "r²SCAN+rVV10+SOC"}, "in_general": "The crystal is relaxed with density functional theory in a plane-wave PAW code, using r²SCAN+rVV10, with spin. That is r²SCAN, a meta-GGA functional, with the nonlocal rVV10 term for dispersion forces. DFT starts from a learned potential's guess (PET-MAD or PET-OMat) where that lies near the starting structure, and from the starting structure too where the guess goes far. A few collinear magnetic orders are tried wherever a moment survives, and the relaxation keeps the starting symmetry unless such an order lowers it. All this is at 0 K, for perfectly ordered crystals, without zero-point energy, spin–orbit coupling or a Hubbard U."}, "notes": ["Thorium has no stable isotope, so this crystal is radioactive."], "structure": {"cell": {"a": 7.995, "b": 10.676, "c": 8.005}, "sites": [["Th", "8d", 0.2612, 0.1467, -0.012], ["Se", "4c", 0, 0.7496, 0.25], ["Se", "8d", 0.1104, 0.1021, 0.3601], ["Se", "8d", 0.132, 0.3929, 0.117]], "relaxed_in": "r²SCAN+rVV10", "starting_structure": "a measured one from the Crystallography Open Database", "before_relaxation": {"space_group": "Pbcn", "cell": {"a": 7.922, "b": 10.715, "c": 7.938}, "sites": [["Th", "8d", 0.245, 0.147, 0.007], ["Se", "4c", 0, 0.755, 0.25], ["Se", "8d", 0.1, 0.112, 0.372], ["Se", "8d", 0.14, 0.4, 0.129]]}}, "values": {"volume_Å3_per_atom": 24.4, "density_g_per_cm3": 8.35, "formation_energy_eV_per_atom": -1.8, "cohesive_energy_eV_per_atom": 5.54, "band_gap_eV": 0.99, "least_direct_gap_eV": 1.02, "formation_energy_with_spin_orbit_eV_per_atom": -1.794, "band_gap_with_spin_orbit_eV": 0.96, "magnetic_order": "none"}, "measured": ["Measured at an unlisted temperature: a = 7.922 Å, b = 10.715 Å and c = 7.938 Å (Zeitschrift für Kristallographie 214, 341, 1999; COD 8103517). The relaxed volume is 1.4% larger. In the measured cell, the relaxed fractional coordinates put every atom within 0.20 Å of its measured place."], "notes_on_the_results": {"notes": ["Relaxed Th₂Se₅: space group Pbcn, 28 atoms in the primitive cell, 24.40 Å³ per atom, 8.35 g/cm³", "Neighbours: Th has 10 Se at 3.01 to 3.25 Å. Se1 has 4 Th at 3.04 Å. Se2 has 2 Se at 2.50 and 2.91 Å and 4 Th (1 at 3.05, 1 at 3.09 and 2 at 3.25 Å). Se3 has 2 Se at 2.91 and 3.00 Å and 4 Th at 3.01 to 3.12 Å.", "DFT ends in this structure both from the starting structure and from a learned potential's guess.", "Formation energy: −1.800 eV per atom, from fcc Th (space group Fm-3m) and trigonal Se (space group P3_121).", "Magnetism: no moments survive from a start with parallel spins.", "Band gap (r²SCAN+rVV10): 0.99 eV, indirect, from a point near k = (0.42, 0.49, 0.08) to the zone-boundary point k = (0.5, 0, 0). The least direct gap is 1.02 eV, at a point near k = (0.48, 0.02, 0.01). Here k is in the reciprocal axes of the conventional cell.", "Band gap in r²SCAN+rVV10, with spin–orbit coupling: 0.96 eV, against 0.99 eV without it. With it the least direct gap is 0.99 eV.", "In r²SCAN+rVV10 the coupling raises the formation energy by 0.006 eV per atom, to −1.794."]}, "run_times": {"this_calculation": ["The learned potential PET-MAD, first guess at the structure, which DFT may not use (28 atoms): 11 s on 4 vCPUs (Intel Xeon).", "r²SCAN+rVV10 single point, 4 runs (28 atoms): from 17 s (8 k-points) to 1.7 min (72 k-points) on 4 vCPUs, summing to 3.3 min.", "r²SCAN+rVV10 relaxation (28 atoms, 3×3×3 k-mesh, 8 steps): 4 s on one H100 GPU.", "r²SCAN+rVV10 relaxation, 2 runs (28 atoms): 84 s (8 k-points, 7 steps) and 3.6 min (72 k-points, 5 steps) on 4 vCPUs (Intel Xeon Platinum 8488C).", "r²SCAN+rVV10 single point with band energies, 4 runs (28 atoms, 3×3×3 k-mesh): from 38 s (bands at 25 k-points) to 61 s (bands at 48 k-points) on 4 vCPUs, summing to 3.0 min.", "r²SCAN+rVV10 single point with band energies, 2 runs (28 atoms, 3×3×3 k-mesh): 19 s (bands at 21 k-points) and 20 s (bands at 22 k-points) on 16 vCPUs.", "r²SCAN+rVV10+SOC single point with band energies (28 atoms, 8 k-points, bands at 15 k-points): 4 s on one H100 GPU.", "Together these used 56 vCPU-minutes and 9 s of an H100."]}}